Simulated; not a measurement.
{"title": "Co-reactant's ligand exchange, on α-cristobalite SiO₂(101) with 4.9 single silanols per nm²: first Hf(NEtMe)₄ binds at O–H and loses NEtMe as HNEtMe; and in this step H₂O₂ replaces the grafted group's NEtMe with OOH, releasing HNEtMe", "sort": "co-reactant's ligand exchange", "process": "Steps of this sort occur in a co-reactant's half-cycle of atomic layer deposition. These molecules and this surface are one of many combinations that were calculated for comparison, and need not be a working process.", "equation": "O–Hf(NEtMe)₃* + H₂O₂ → O–Hf(NEtMe)₂(OOH)* + HNEtMe", "notation": "A star marks what is bound to the surface. The atoms before a grafted atom count the surface's hydrogens that its ligands have taken, and it may be bonded to more. NEtMe is ethylmethylamido.", "surface": "α-cristobalite SiO₂(101) with 4.9 single silanols per nm², carrying the product of O–H* + Hf(NEtMe)₄ → O–Hf(NEtMe)₃* + HNEtMe. Its Hf atom is bonded to one O and one OH of the face's own", "molecules": ["Hf(NEtMe)₄, tetrakis(ethylmethylamido)hafnium (TEMAH)", "H₂O₂, hydrogen peroxide", "HNEtMe, ethylmethylamine"], "series": [{"series": "on α-cristobalite SiO₂(101) with 4.9 single silanols per nm²: first M(NEtMe)₄ binds at O–H and loses NEtMe as HNEtMe; and in this step H₂O₂ replaces the grafted group's NEtMe with OOH, releasing HNEtMe", "what_changes": "the central atom M", "here": "Hf"}, {"series": "on α-cristobalite SiO₂(101) with 4.9 single silanols per nm²: first HfL₄ binds at O–H and loses L as HL; and in this step H₂O₂ replaces the grafted group's L with OOH, releasing HL", "what_changes": "the ligand L", "here": "NEtMe"}, {"series": "on α-cristobalite SiO₂(101) with 4.9 single silanols per nm²: first Hf(NEtMe)₄ binds at O–H and loses NEtMe as HNEtMe; and in this step HY replaces the grafted group's NEtMe with Y, releasing HNEtMe", "what_changes": "the molecule HY", "here": "H₂O₂"}], "method": {"slab": "The slab was cut from the bulk crystal, with two sheets of tetrahedra. Its lowest layers are held at the bulk's places, and their cut bonds are capped with H. Its top was annealed with the learned potential PET-MAD-S 1.6, and r²SCAN+rVV10 then chose among several forms. The cell has r²SCAN+rVV10's own lattice constants. For this record DFT relaxed all but the 40 held atoms of the slab's 148 (HfSi₃₂C₉H₃₉N₃O₆₄), in a periodic cell of 12.86 by 12.86 Å at 99° (1.63 nm²) that is 27.5 Å high.", "dft": "Plane-wave PAW DFT in our DFT code, with a cutoff of 540 eV (around which the plane waves fade out), the Γ point alone, Gaussian smearing of 0.01 eV and a dipole correction. Each gas is one molecule in a box, at the same cutoff. Structures were converged on r²SCAN+rVV10's own forces, to 0.03 eV/Å unless a doubt says otherwise, by our optimiser, in which a learned potential only chooses the next point. Each energy is then a single point with a search for lower electronic states, magnetic ones included. The values in HSE06-D3(BJ), rev-vdW-DF2, RPBE and ωB97M-V are such single points on r²SCAN+rVV10's structures, and not those methods' own minima or saddles. RPBE has no dispersion term, so can put a state that dispersion binds, as it does a large adsorbed molecule, far too high.", "search": "Paths were searched with the potential PET-MAD (PET-MAD-S 1.6, learned from r²SCAN without spin), with D3(BJ) added. From 9 choices of reacting atoms it relaxed 224 poses with the bonds half made, tried to climb from 32 of them to saddles, and drove the bonds from 20 other starts, and found 19 paths, repeats included. The choices were of these sorts: at the grafted Hf, with the molecule's hydrogen going straight to the NEtMe; at the grafted Hf, with the molecule's proton passed on by an OH bonded to one Si; at the grafted Hf, with the molecule's proton passed on by an OH bonded to one Hf and one Si. A second learned potential made 169 further searches for saddles and relaxed 200 poses of the adsorbed gas. The path that is given began as the second potential's proposal. 5 of the lowest paths were then tried in DFT. The record gives one that runs downhill from the gas if there is one, and otherwise the lowest, preferring those without side reactions. Each saddle has a negative curvature in DFT, and was followed down on both sides. A lower path, or another reaction altogether, may exist. Any barrier between the gas and the path's start wasn't searched for in DFT. For the adsorbed gas, DFT also began from a like step's form, with this step's elements put in and relaxed on a learned potential.", "zero_point_terms": "They are harmonic, from the vibrations of 14 atoms at and around the reacting bonds, with all the others held. Each is for r²SCAN+rVV10's own states, and needn't suit a method whose value is between others. None is given for a value whose free molecule isn't wholly among those atoms.", "warnings": "The optimiser's points go through the program's interface for dynamics, which can warn of a trajectory's energy whenever the search jumps to an unrelated structure. A real change of electronic state at a given structure shows against its single point, and is then listed as a doubt."}, "known_errors": ["This sort of step missed our check against measurements. Against 4 measured apparent activation energies, of silanes with silica's OH and of water with Al–CH₃, with zero-point terms added, r²SCAN+rVV10 was off by 0.27 eV on average (31% of their mean size), and too low in 2. On the same structures the error was 0.26 eV (30%) in HSE06-D3(BJ), 0.28 eV (33%) in rev-vdW-DF2, 0.48 eV (56%) in RPBE. Of 5 differences over 0.3 eV between those cases, r²SCAN+rVV10 had the right sign in 3, and was off by 0.45 eV (55%) on average. One reference was measured in supercritical CO₂, and one is our slope through two measured rates. No barrier of a metal precursor, or on a nitride, was checked. As a rough test of energies, one molecule's ligand exchanges in r²SCAN+rVV10 released this share of a whole cycle's measured heat, which includes the film's condensation: 72% for Al₂O₃.", "In 97 random steps of this kind, searched with one potential, a second search with twice the tries found a path more than 0.1 eV lower, or one with no barrier, in 16, where barriers averaged 0.9 eV. Three slower ones hadn't ended, and neither search can find a mechanism that wasn't among its routes.", "On our structures, mostly of non-metals, VASP's single points repeated 133 of r²SCAN+rVV10's barriers to 0.008 eV on average (1% of their mean size), and 159 reaction energies to 0.012 eV (1%). A finer k-mesh moved such values by under 0.01 eV on average (under 1%), and by 0.17 eV at most.", "Energies are electronic ones, extrapolated to no smearing, with no zero-point, thermal or entropy terms and no spin–orbit coupling. They hold for this slab and coverage, and the slab's size wasn't varied for this case."], "doubts": ["Some of these results are doubtful; see the notes after them."], "reacting_bonds": {"site_and_mechanism": "at the grafted Hf, with the molecule's proton passed on by an OH bonded to one Si", "bonds_to_form": ["Hf112–O149", "H151–O105", "H109–N115"], "bonds_to_break": ["O149–H151", "O105–H109"], "bonds_free_to_break_or_stay": ["Hf112–N115"]}, "outcome": "One saddle was found on the path. The path's largest rise is from the path's end to the products apart.", "values": [{"quantity": "barrier", "definition": "The energy of the saddle less that of the adsorbed complex. The path itself starts 0.25 eV above the latter, and no barrier between those two was calculated.", "eV": {"r²SCAN+rVV10": 0.27, "HSE06-D3(BJ)": 0.31, "rev-vdW-DF2": 0.28, "RPBE": 0.23, "ωB97M-V": 0.36}, "agreement": "The slab's 4 methods with dispersion span 0.09 eV, or 33% of r²SCAN+rVV10's value.", "zero_point_term_to_add_eV": {"r²SCAN+rVV10": -0.09}}, {"quantity": "saddle's energy from the gas", "definition": "The energy of the saddle less that of the reactants apart. It's negative where the saddle lies below the gas's level.", "eV": {"r²SCAN+rVV10": -0.69, "HSE06-D3(BJ)": -0.52, "rev-vdW-DF2": -0.59, "RPBE": 0.02, "ωB97M-V": -0.46}, "agreement": "The slab's 4 methods with dispersion agree on the sign, and span 0.23 eV, or 33% of r²SCAN+rVV10's value."}, {"quantity": "reverse barrier", "definition": "The energy of the saddle less that of the path's end.", "eV": {"r²SCAN+rVV10": 0.66, "HSE06-D3(BJ)": 0.64, "rev-vdW-DF2": 0.6, "RPBE": 0.64, "ωB97M-V": 0.84}, "agreement": "The slab's 4 methods with dispersion span 0.24 eV, or 36% of r²SCAN+rVV10's value.", "zero_point_term_to_add_eV": {"r²SCAN+rVV10": -0.14}}, {"quantity": "largest rise", "definition": "Each method's own largest rise from one state to a later one, between the reactants and the products, among the states that it calculated. In r²SCAN+rVV10 it's from the path's end to the products apart.", "eV": {"r²SCAN+rVV10": 0.75, "HSE06-D3(BJ)": 0.61, "rev-vdW-DF2": 0.62, "RPBE": 0.23, "ωB97M-V": 0.8}, "agreement": "The slab's 4 methods with dispersion span 0.19 eV, or 25% of r²SCAN+rVV10's value."}, {"quantity": "adsorption energy", "definition": "The energy of the adsorbed complex less that of the reactants apart. It's negative where the gas binds, before it reacts. Only places near the reacting sites were searched.", "eV": {"r²SCAN+rVV10": -0.96, "HSE06-D3(BJ)": -0.84, "rev-vdW-DF2": -0.87, "RPBE": -0.2, "ωB97M-V": -0.82}, "agreement": "The slab's 4 methods with dispersion agree on the sign, and span 0.14 eV, or 15% of r²SCAN+rVV10's value. RPBE, without dispersion, has the same sign as r²SCAN+rVV10."}, {"quantity": "reaction energy", "definition": "The energy of the products apart less that of the reactants apart. It's negative where the step releases energy. The surface after was relaxed from this path's end, and may not be in its lowest form.", "eV": {"r²SCAN+rVV10": -0.61, "HSE06-D3(BJ)": -0.55, "rev-vdW-DF2": -0.57, "RPBE": -1.23, "ωB97M-V": -0.5}, "agreement": "The slab's 4 methods with dispersion agree on the sign, and span 0.11 eV, or 18% of r²SCAN+rVV10's value. RPBE, without dispersion, has the same sign as r²SCAN+rVV10."}, {"quantity": "reaction energy to the lowest product found", "definition": "The same equation's energy, to the lowest product of a separate search over sites and conformers, which a learned potential proposed and DFT relaxed. No path to that product was calculated. This case's series take this value. Its route or site, before it relaxed: at the grafted Hf, with the molecule's proton passed on by an OH bonded to one Hf and one Si. In it O104 is bonded to H151, Si81 and Hf112; Hf112 is bonded to O98, N139, O149, N115, O150 and O104; O149 is bonded to O150 and Hf112; H151 is bonded to O104.", "eV": {"r²SCAN+rVV10": -1.05, "HSE06-D3(BJ)": -0.91, "rev-vdW-DF2": -1.01, "RPBE": -1.4, "ωB97M-V": -0.96}, "agreement": "The slab's 4 methods with dispersion agree on the sign, and span 0.14 eV, or 13% of r²SCAN+rVV10's value. RPBE, without dispersion, has the same sign as r²SCAN+rVV10."}, {"quantity": "reaction energy before anything leaves", "definition": "The energy of the path's end less that of the reactants apart.", "eV": {"r²SCAN+rVV10": -1.36, "HSE06-D3(BJ)": -1.16, "rev-vdW-DF2": -1.19, "RPBE": -0.62, "ωB97M-V": -1.3}, "agreement": "The slab's 4 methods with dispersion agree on the sign, and span 0.20 eV, or 15% of r²SCAN+rVV10's value. RPBE, without dispersion, has the same sign as r²SCAN+rVV10."}, {"quantity": "desorption energy of what leaves", "definition": "The energy of the products apart less that of the path's end. It includes the surface's relaxation afterwards, and no barrier to it was searched for.", "eV": {"r²SCAN+rVV10": 0.75, "HSE06-D3(BJ)": 0.61, "rev-vdW-DF2": 0.62, "RPBE": -0.61, "ωB97M-V": 0.8}, "agreement": "The slab's 4 methods with dispersion agree on the sign, and span 0.19 eV, or 25% of r²SCAN+rVV10's value. RPBE, without dispersion, has the opposite sign to r²SCAN+rVV10."}], "rate_constants": {"about": "log₁₀ of rates in s⁻¹ over one saddle at one site, by harmonic transition-state theory. Each takes its method's energies, and r²SCAN+rVV10's quantum vibrations of the atoms that the zero-point terms cover, with those under 50 cm⁻¹ raised to that. The spread is that of the methods with dispersion. It isn't the whole error, since tunnelling, other paths, anharmonic motion and the other atoms' entropy are left out. None is given where a barrier is too low for the theory, or from a molecule that the method binds by under 3kT. They haven't been checked against measurements, and aren't rates of growth or etching.", "tables": [{"of": "From the adsorbed complex over the saddle. The molecule can desorb instead, so this doesn't rank gases by how readily they react. Another stretch of the step rises by more than this barrier, so the whole step can be slower.", "rates": [{"celsius": 100, "log10_per_second": {"r²SCAN+rVV10": 10.1, "HSE06-D3(BJ)": 9.5, "rev-vdW-DF2": 10.0, "RPBE": 10.7, "ωB97M-V": 8.9}, "spread_in_decades": 1.2}, {"celsius": 200, "log10_per_second": {"r²SCAN+rVV10": 10.7, "HSE06-D3(BJ)": 10.2, "rev-vdW-DF2": 10.5, "RPBE": 11.1, "ωB97M-V": 9.7}, "spread_in_decades": 1.0}, {"celsius": 300, "log10_per_second": {"r²SCAN+rVV10": 11.0, "HSE06-D3(BJ)": 10.6, "rev-vdW-DF2": 10.9, "RPBE": 11.3, "ωB97M-V": 10.2}, "spread_in_decades": 0.8}, {"celsius": 400, "log10_per_second": {"r²SCAN+rVV10": 11.2, "HSE06-D3(BJ)": 10.9, "rev-vdW-DF2": 11.1, "RPBE": null, "ωB97M-V": 10.5}, "spread_in_decades": 0.7}]}, {"of": "Backwards from the path's end over the saddle. The molecule can desorb instead, so this doesn't rank gases by how readily they react.", "rates": [{"celsius": 100, "log10_per_second": {"r²SCAN+rVV10": 5.7, "HSE06-D3(BJ)": 6.1, "rev-vdW-DF2": 6.5, "RPBE": null, "ωB97M-V": 3.3}, "spread_in_decades": 3.2}, {"celsius": 200, "log10_per_second": {"r²SCAN+rVV10": 7.2, "HSE06-D3(BJ)": 7.5, "rev-vdW-DF2": 7.9, "RPBE": null, "ωB97M-V": 5.3}, "spread_in_decades": 2.6}, {"celsius": 300, "log10_per_second": {"r²SCAN+rVV10": 8.2, "HSE06-D3(BJ)": 8.4, "rev-vdW-DF2": 8.8, "RPBE": null, "ωB97M-V": 6.6}, "spread_in_decades": 2.2}, {"celsius": 400, "log10_per_second": {"r²SCAN+rVV10": 8.9, "HSE06-D3(BJ)": 9.1, "rev-vdW-DF2": 9.4, "RPBE": null, "ωB97M-V": 7.6}, "spread_in_decades": 1.8}]}]}, "states": {"about": "All of these are r²SCAN+rVV10's, unless a key names another method. An atom's number is its place in the cell, and a bonded neighbour is any atom within about 1.3 times the sum of the covalent radii, which at a saddle can be a mere contact. Energies count from the surface before the step, with any arriving gas far away. An imaginary wavenumber is from DFT's curvature along a direction that the optimiser's model gave, so its size is a lower limit. Stiff vibrations are the harmonic ones above 1300 cm⁻¹, of the atoms around the reacting bonds alone. A slab's gap and edges are those of the whole thin slab at its k-points, surface states and underside included, so they aren't the material's own. Where a molecule has no bound empty level, its LUMO is a state of its box. The dipole is the whole cell's, and is positive where its positive end is on top.", "in_order": [{"state": "the surface before the step", "is": "a minimum", "lengths_Å": {"H109–N115": 1.73, "O105–H109": 1.02, "Hf112–N115": 2.11}, "stiff_vibrations_per_cm": [2687], "bonded_neighbours_Å": {"O105": "H109 1.02, Si82 1.61", "H109": "O105 1.02", "Hf112": "O98 1.99, O104 2.53, N127 2.03, N139 2.04, N115 2.11", "N115": "C116 1.46, C114 1.48, Hf112 2.11"}, "bader_charges_e": {"O105": -1.52, "H109": 0.62, "Hf112": 2.52, "N115": -1.26}, "gap_eV": {"r²SCAN+rVV10": 3.57, "HSE06-D3(BJ)": 4.36}, "band_edges_from_the_vacuum_eV": {"r²SCAN+rVV10": {"highest_filled": -4.76, "lowest_empty": -1.2}, "HSE06-D3(BJ)": {"highest_filled": -5.38, "lowest_empty": -1.02}}, "dipole_e_Å": 0.29}, {"state": "the arriving gas", "is": "a molecule of H₂O₂", "lengths_Å": {"O149–H151": 0.97}, "stiff_vibrations_per_cm": [1395, 3759], "bonded_neighbours_Å": {"O149": "H151 0.97, O150 1.45", "H151": "O149 0.97"}, "bader_charges_e": {"O149": -0.57, "H151": 0.57}, "homo_lumo_gap_eV": {"r²SCAN+rVV10": 5.92, "HSE06-D3(BJ)": 7.33}}, {"state": "the adsorbed complex", "is": "a minimum off the path, the lowest that was found with the gas whole, which may lie at another site", "energy_eV": -0.96, "lengths_Å": {"O149–H151": 0.98, "H152–N139": 1.62, "O149–H108": 1.68}, "stiff_vibrations_per_cm": [1475, 2892, 3481], "bonded_neighbours_Å": {"H108": "O104 0.99", "N139": "C140 1.47, C138 1.47, Hf112 2.11", "O149": "H151 0.98, O150 1.46", "H151": "O149 0.98", "H152": "O150 1.04"}, "bader_charges_e": {"H108": 0.66, "N139": -1.26, "O149": -0.65, "H151": 0.63, "H152": 0.6, "sum over the atoms from the gas": -0.05}, "gap_eV": {"r²SCAN+rVV10": 3.71, "HSE06-D3(BJ)": 4.65}, "dipole_e_Å": 0.44}, {"state": "the path's start", "is": "a minimum", "energy_eV": -0.71, "lengths_Å": {"Hf112–O149": 2.37, "H151–O105": 1.6, "H109–N115": 1.65, "O149–H151": 1.0, "O105–H109": 1.02, "Hf112–N115": 2.09}, "stiff_vibrations_per_cm": [1465, 2652, 3049], "bonded_neighbours_Å": {"O105": "H109 1.02, Si82 1.62", "H109": "O105 1.02", "Hf112": "O98 1.95, O149 2.37, N139 2.06, N115 2.09, N127 2.11", "N115": "C116 1.46, C114 1.47, Hf112 2.09", "O149": "H151 1.00, O150 1.46, Hf112 2.37", "H151": "O149 1.00"}, "bader_charges_e": {"O105": -1.5, "H109": 0.63, "Hf112": 2.54, "N115": -1.27, "O149": -0.71, "H151": 0.65, "sum over the atoms from the gas": -0.09}, "gap_eV": {"r²SCAN+rVV10": 3.89, "HSE06-D3(BJ)": 4.98}, "dipole_e_Å": 0.65, "other_bonds_since_the_reactants": "O104–Hf112 parted"}, {"state": "the saddle", "is": "a saddle", "energy_eV": -0.69, "lengths_Å": {"Hf112–O149": 2.34, "H151–O105": 1.51, "H109–N115": 1.41, "O149–H151": 1.02, "O105–H109": 1.11, "Hf112–N115": 2.14}, "angles_deg": {"H151–O149–Hf112": 106, "N115–Hf112–O149": 83, "O149–H151–O105": 157, "H109–O105–H151": 85, "O105–H109–N115": 174, "Hf112–N115–H109": 99}, "imaginary_wavenumber_per_cm": 317, "stiff_vibrations_per_cm": [1484, 1666, 2724], "bonded_neighbours_Å": {"O105": "H109 1.11, Si82 1.60", "H109": "O105 1.11", "Hf112": "O98 1.94, O149 2.34, N139 2.06, N127 2.10, N115 2.14", "N115": "C116 1.47, C114 1.48, Hf112 2.14", "O149": "H151 1.02, O150 1.46, Hf112 2.34", "H151": "O149 1.02"}, "bader_charges_e": {"O105": -1.51, "H109": 0.6, "Hf112": 2.54, "N115": -1.26, "O149": -0.71, "H151": 0.65}, "gap_eV": {"r²SCAN+rVV10": 3.94, "HSE06-D3(BJ)": 5.05}, "dipole_e_Å": 0.75, "other_bonds_since_the_reactants": "O104–Hf112 parted"}, {"state": "the path's end", "is": "a minimum", "energy_eV": -1.36, "lengths_Å": {"Hf112–O149": 2.17, "H151–O105": 0.99, "H109–N115": 1.02, "O149–H151": 1.69, "O105–H109": 1.89, "Hf112–N115": 2.39}, "stiff_vibrations_per_cm": [1340, 1430, 3286, 3393], "bonded_neighbours_Å": {"O105": "H151 0.99, Si82 1.61", "H109": "N115 1.02", "Hf112": "O98 1.95, O149 2.17, O150 2.42, N127 2.05, N139 2.10, N115 2.39", "N115": "H109 1.02, C116 1.48, C114 1.49, Hf112 2.39", "O149": "O150 1.48, Hf112 2.17", "H151": "O105 0.99"}, "bader_charges_e": {"O105": -1.5, "H109": 0.43, "Hf112": 2.57, "N115": -1.13, "O149": -0.65, "H151": 0.64}, "gap_eV": {"r²SCAN+rVV10": 3.5, "HSE06-D3(BJ)": 4.61}, "dipole_e_Å": 0.8, "other_bonds_since_the_reactants": "Hf112–O150 formed, and O104–Hf112 parted"}, {"state": "the surface after the step", "is": "a minimum", "lengths_Å": {"Hf112–O149": 2.08, "H151–O105": 0.97, "O149–H151": 1.81}, "stiff_vibrations_per_cm": [3586], "bonded_neighbours_Å": {"O105": "H151 0.97, Si82 1.62", "Hf112": "O98 1.95, O149 2.08, O150 2.31, N127 2.00, N139 2.04", "O149": "O150 1.48, Hf112 2.08", "H151": "O105 0.97"}, "bader_charges_e": {"O105": -1.48, "Hf112": 2.53, "O149": -0.63, "H151": 0.63}, "gap_eV": {"r²SCAN+rVV10": 3.27, "HSE06-D3(BJ)": 4.59}, "band_edges_from_the_vacuum_eV": {"r²SCAN+rVV10": {"highest_filled": -5.27, "lowest_empty": -2.0}, "HSE06-D3(BJ)": {"highest_filled": -5.91, "lowest_empty": -1.32}}, "dipole_e_Å": 0.78, "other_bonds_since_the_reactants": "Hf112–O150 formed, and O104–Hf112 parted"}, {"state": "the leaving gas", "is": "a molecule of C₃H₉N", "lengths_Å": {"H109–N115": 1.01}, "stiff_vibrations_per_cm": [1473, 3494], "bonded_neighbours_Å": {"H109": "N115 1.01", "N115": "H109 1.01, C116 1.45, C114 1.45"}, "bader_charges_e": {"H109": 0.33, "N115": -1.03}, "homo_lumo_gap_eV": {"r²SCAN+rVV10": 5.15, "HSE06-D3(BJ)": 5.6}}]}, "structures": {"about": "Positions in Å of the reacting groups and the atoms that hold them, with the vacuum along +z. The slab is periodic in its plane, so two bonded atoms may be printed a cell apart. The minima and saddles are r²SCAN+rVV10's.", "the path's start": "Si82 3.40 2.83 12.78; O98 3.59 -1.50 13.83; O105 3.05 2.25 14.25; H109 3.66 1.81 14.93; Hf112 3.66 -0.94 15.70; C113 3.30 2.80 17.42; C114 3.93 1.42 17.42; N115 4.43 0.96 16.11; C116 5.69 1.60 15.76; H117 2.41 2.82 16.80; H118 4.00 3.56 17.06; H119 3.01 3.08 18.44; H120 4.75 1.38 18.15; H121 3.18 0.70 17.79; H122 5.61 2.70 15.77; H123 5.99 1.32 14.75; H124 6.50 1.32 16.44; N127 2.08 -1.64 16.91; N139 5.23 -2.05 16.46; O149 1.72 0.18 14.94; O150 0.89 0.59 16.06; H151 2.02 1.07 14.57; H152 1.17 -0.18 16.66", "the saddle": "Si82 3.40 2.82 12.80; O98 3.57 -1.52 13.84; O105 3.09 2.23 14.26; H109 3.72 1.75 15.04; Hf112 3.64 -0.92 15.68; C113 3.31 2.90 17.36; C114 3.91 1.50 17.36; N115 4.41 1.05 16.04; C116 5.73 1.61 15.74; H117 2.42 2.94 16.73; H118 4.03 3.64 16.99; H119 3.03 3.19 18.38; H120 4.73 1.44 18.09; H121 3.14 0.80 17.71; H122 5.72 2.70 15.86; H123 5.98 1.40 14.70; H124 6.52 1.19 16.37; N127 2.07 -1.61 16.89; N139 5.20 -2.01 16.47; O149 1.75 0.25 14.94; O150 0.90 0.65 16.05; H151 2.09 1.14 14.58; H152 1.15 -0.13 16.65", "the path's end": "Si82 3.40 2.86 12.78; O98 3.48 -1.50 13.86; O105 3.22 2.29 14.28; H109 3.84 1.65 15.95; Hf112 3.44 -1.00 15.75; C113 3.93 2.77 18.08; C114 4.46 1.37 17.85; N115 4.51 1.03 16.40; C116 5.80 1.45 15.79; H117 2.90 2.86 17.72; H118 4.54 3.51 17.57; H119 3.93 3.02 19.15; H120 5.47 1.27 18.26; H121 3.83 0.64 18.37; H122 6.05 2.47 16.09; H123 5.69 1.43 14.71; H124 6.60 0.77 16.07; N127 2.07 -2.21 16.67; N139 5.13 -2.00 16.48; O149 1.78 0.31 15.23; O150 1.84 0.57 16.68; H151 2.51 1.63 14.48; H152 1.34 -0.21 17.01"}, "notes_on_the_results": {"doubts": ["One of the potential's lowest adsorbed complexes reacted as DFT relaxed it, by this step or another, so there may be a way with no barrier, or a deeper well before the saddle."]}, "run_times": ["search for the lowest product with the learned potential PET-MAD and D3(BJ), 2 runs (152 to 161 atoms): 1,077 to 1,091 s each on 16 vCPUs (AMD EPYC).", "first guesses at the step's saddles with the learned potential PET-MAD and D3(BJ), 2 runs (152 to 161 atoms): 890 to 1,410 s each on 16 vCPUs (AMD EPYC).", "relaxations with a learned potential, and not DFT, 3 runs (139 to 152 atoms): 46 to 71 s each on one shared H100.", "checks of the proposed structures with the learned potential PET-MAD and D3(BJ), 3 runs (152 to 161 atoms): 67 to 2,032 s each on 8 vCPUs (AMD EPYC, Intel Xeon).", "r²SCAN+rVV10 relaxation in our DFT code, with the learned potential PET-MAD choosing the steps, 18 runs (112 to 152 atoms): 32 to 595 s each on 16 vCPUs (AMD EPYC, AMD EPYC 9755, Intel Xeon).", "r²SCAN+rVV10 single point in our DFT code, with a search for lower electronic states, 21 runs (112 to 152 atoms): 43 to 386 s each on 16 vCPUs (AMD EPYC, AMD EPYC 9755, Intel Xeon).", "r²SCAN+rVV10 relaxation of a molecule in our DFT code, with the learned potential PET-MAD choosing the steps (49 atoms): 60 s on 16 vCPUs (AMD EPYC).", "r²SCAN+rVV10 single point of a molecule in our DFT code, with a search for lower electronic states (49 atoms): 68 s on 16 vCPUs (AMD EPYC).", "search for the step's paths with the learned potential PET-MAD and D3(BJ) (152 atoms): 11,208 s on 16 vCPUs (AMD EPYC).", "searches for saddles and their ends with a learned potential, and not DFT, 3 runs (152 atoms): 48 to 477 s each on one shared H100.", "turning groups about their bonds, with no energies: 4 s on 4 vCPUs (AMD EPYC).", "r²SCAN+rVV10 relaxation of a molecule in our DFT code, with the learned potential PET-MAD choosing the steps, 3 runs (4 to 13 atoms): 18 to 40 s each on 8 vCPUs (AMD EPYC, Intel Xeon).", "r²SCAN+rVV10 single point of a molecule in our DFT code, with a search for lower electronic states, 3 runs (4 to 13 atoms): 17 to 44 s each on 8 vCPUs (AMD EPYC, Intel Xeon).", "r²SCAN+rVV10 search for saddles and their ends in our DFT code, with the learned potential PET-MAD choosing the steps (152 atoms): 2,021 s on 16 vCPUs (AMD EPYC).", "rev-vdW-DF2 single point in our DFT code, with a search for lower electronic states, 2 runs (139 to 148 atoms): 54 to 75 s each on 16 vCPUs (AMD EPYC).", "RPBE single point in our DFT code, with a search for lower electronic states, 2 runs (139 to 148 atoms): 46 to 64 s each on 16 vCPUs (AMD EPYC, Intel Xeon).", "HSE06-D3(BJ) single point in our DFT code, with a search for lower electronic states (139 atoms): 235 s on 16 vCPUs (AMD EPYC).", "ωB97M-V single point in our DFT code, with a search for lower electronic states (139 atoms): 905 s on 16 vCPUs (Intel Xeon).", "rev-vdW-DF2 single point of a molecule in our DFT code, with a search for lower electronic states, 2 runs (4 to 13 atoms): 15 to 35 s each on 8 vCPUs (AMD EPYC, Intel Xeon).", "RPBE single point of a molecule in our DFT code, with a search for lower electronic states, 2 runs (4 to 13 atoms): 8 to 21 s each on 8 vCPUs (AMD EPYC, Intel Xeon).", "HSE06-D3(BJ) single point of a molecule in our DFT code, with a search for lower electronic states, 2 runs (4 to 13 atoms): 15 to 49 s each on 8 vCPUs (AMD EPYC, Intel Xeon).", "ωB97M-V single point of a molecule in our DFT code, with a search for lower electronic states, 2 runs (4 to 13 atoms): 37 to 121 s each on 8 vCPUs (AMD EPYC, Intel Xeon).", "HSE06-D3(BJ) single point in our DFT code, with a search for lower electronic states (148 atoms): 20 s on one H200.", "ωB97M-V single point in our DFT code, with a search for lower electronic states (148 atoms): 35 s on one H200.", "rev-vdW-DF2 single points on 5 structures in our DFT code, with a search for lower electronic states (152 atoms): 578 s on 16 vCPUs (AMD EPYC 9755).", "RPBE single points on 5 structures in our DFT code, with a search for lower electronic states (152 atoms): 487 s on 16 vCPUs (Intel Xeon Platinum 8488C).", "HSE06-D3(BJ) single points on 5 structures in our DFT code, with a search for lower electronic states (152 atoms): 72 s on one H100.", "ωB97M-V single points on 5 structures in our DFT code, with a search for lower electronic states (152 atoms): 206 s on one H100.", "r²SCAN+rVV10 force constants by finite differences in our DFT code, 6 runs (139 to 152 atoms): 891 to 2,653 s each on 16 vCPUs (AMD EPYC, AMD EPYC 9755, Intel Xeon).", "r²SCAN+rVV10 force constants by finite differences in our DFT code, 2 runs (4 to 13 atoms): 213 to 438 s each on 8 vCPUs (Intel Xeon).", "search for paths from the adsorbed complex with the learned potential PET-MAD and D3(BJ) (152 atoms): 3,567 s on 8 vCPUs (AMD EPYC 9755).", "r²SCAN+rVV10 search for a saddle in our DFT code, with the learned potential PET-MAD choosing the steps (152 atoms): 222 s on 16 vCPUs (AMD EPYC 9755)."]}